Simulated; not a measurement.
{"formula": "AgInGeSe4", "space_group": "I-4", "property": "surface energy and band edges", "of": {"face": "(1 0 3)", "terminations": ["Se, with Ag at 0.47 Å and Se at 1.58 Å beneath it as cut", "Se, with In at 1.07 Å beneath it as cut"]}, "method": {"name": "r²SCAN+rVV10 on a slab", "program": "dft"}, "notes": ["The cut isn't flat, but goes round some atoms.", "The cut breaks 5.1 In–Se (2.61 Å) and 3.4 Ag–Se (2.65 Å) bonds per nm², for the two new faces together.", "The slab's two sides differ, so its energy and stress are their means, and any pair of numbers is in the order of the terminations.", "The slab is bare and stoichiometric. A learned potential (PET-OMat) chose its cut.", "The remaining notes are on the crystal's structure and ground state.", "r²SCAN+rVV10 puts Cu's and Ag's filled d levels too high, so such a compound's gap is typically 0.6 to 1.1 eV too narrow, and can close."], "caution": "Some of these results are doubtful; see the notes after them.", "values": {"mean_surface_energy_J_per_m2": null, "ionisation_energy_eV": null, "electron_affinity_eV": null}, "structure": {"cell": {"a": 5.772, "c": 10.904}, "sites": [["Ag", "2a", 0, 0, 0], ["In", "2c", 0, 0.5, 0.25], ["Ge", "2b", 0, 0, 0.5], ["Se", "8g", 0.2012, 0.2572, 0.6324]], "relaxed_in": "r²SCAN+rVV10", "starting_structure": "a calculated one from the Materials Project", "slab": {"atoms": 42, "thickness_A": 18.5, "surface_cell": {"a": 5.77, "b": 10.63, "gamma": 105.8}}}, "ground_state": {"method": "r²SCAN+rVV10", "program": "dft", "energy_above_hull_meV_per_atom": 0, "magnetic_order": "none"}, "notes_on_the_results": {"notes": ["As cut, the slab has an electric field inside, from a polar cut or from charge that passes between its sides, and it wasn't relaxed. Another termination of this face needn't have one. Such a field tilts a slab's levels, and makes its energy depend on its thickness. So its figures are unreliable, and none is given as a value."], "on_the_method": {"known_error": "None applies, since it gives no value."}}, "run_times": {"this_property": ["The learned potential PET-OMat, first guess at the structure, which DFT may not use (7 atoms): 10 s on 4 vCPUs (AMD EPYC).", "The learned potential PET-OMat, screening and relaxations of candidate slabs, 5 runs (at most 128 atoms): from 88 s (1 face) to 5.6 min (14 faces) on 16 vCPUs (AMD EPYC), summing to 13 min.", "r²SCAN+rVV10 single point, 28 runs: from 10 s (14 atoms, 44 k-points) to 11 min (112 atoms, 24 k-points, cell with vacuum) on 16 vCPUs (AMD EPYC), summing to 68 min.", "r²SCAN+rVV10 single point, 6 runs: from 11 s (7 atoms, 54 k-points) to 25 s (14 atoms, 36 k-points) on 4 vCPUs (AMD EPYC), summing to 96 s.", "r²SCAN+rVV10 relaxation in a fixed cell, 3 runs (cell with vacuum): from 4.8 min (56 atoms, 6 k-points, 17 steps) to 14 min (84 atoms, 18 k-points, 14 steps) on 16 vCPUs (AMD EPYC), summing to 24 min.", "r²SCAN+rVV10 single point with band energies, 2 runs (7 atoms, bands at 1 k-point): 9 s (4×4×4 k-mesh) and 9 s (75 k-points) on 4 vCPUs (AMD EPYC).", "HSE06 single point with band energies (7 atoms, 75 k-points, bands at 2 k-points): 25 s on 16 vCPUs (AMD EPYC).", "Together these used 28 vCPU-hours.", "These runs were for 9 cuts of its faces together."]}}